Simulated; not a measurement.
{"material": "a (110) superlattice of rutile TiO₂ and SnO₂, with 2 and 1 planes of cations in turn, stress-free", "wanted": "its permittivity, soft modes and gap, as a capacitor's dielectric", "series": ["a (110) superlattice of rutile TiO₂ and SnO₂, stress-free: the number of planes of each changes", "a (110) superlattice of rutile TiO₂ and another oxide, with 2 and 1 planes of cations in turn, stress-free: that oxide changes", "a (hkl) superlattice of rutile TiO₂ and SnO₂, with 2 and 1 planes of cations in turn, stress-free: the layers' plane changes"], "method": "Plane-wave PAW DFT in VASP 6.6.1 (a patched build, r10), at 0 K and without spin, in a neutral periodic cell, Ti₈Sn₄O₂₄. It has a cutoff of 600 eV, mostly the GW potentials, a correction for Pulay stress, and 12 k-points, moved a quarter of a step off Γ. The learned potential PET-MAD searched for distortions from 34 shaken starts, and PBEsol relaxed its lowest 3 minima and went on from the lowest. Each functional relaxed the atoms and the lattice itself, and went on downhill wherever a vibration at Γ was unstable, alone or with a strain, whose stiffness was taken from the learned potential. So only distortions with this cell's period were tried. Force constants are by central differences: along all 105 directions in PBEsol, and along the soft and polar ones (15 in r²SCAN+rVV10 and 14 in the LDA) in the others, with PBEsol's between the rest. Optical permittivities and Born charges are by perturbation theory, which VASP doesn't have for meta-GGAs. So each permittivity that is labelled r²SCAN+rVV10 has that functional's structure and forces, but PBEsol's optical part and Born charges on that structure. For fields of 1 MV/cm, the atoms are relaxed at fixed strain under the field's forces on their zero-field Born charges, with the symmetry that the field leaves. Gaps are on a finer mesh through Γ. A hybrid's is for the r²SCAN+rVV10 structure, as PBEsol's gap there plus the hybrid's change from it on a coarse mesh. The dielectric-dependent hybrid is PBE0 with its share of exact exchange set to 1 over PBEsol's mean optical permittivity there.", "definitions": "Permittivities are relative and at fixed strain, for one domain with classical ions at 0 K, and have no part from moving walls, hopping defects or carriers. a, b and c are the conventional axes of the ideal rutile structure, as this cell deforms them. Where it shears them, values along a, b and c are along the three perpendicular directions that lie nearest to them. A mean is a third of the trace. A numerical range is for every force constant being 0.1 eV/Å² stiffer or softer, and a permittivity is given as over a value where a direction that carries a dipole is too flat to resolve. The permittivity between two fields is the change in electric displacement over the change in field, each applied to the relaxed cell. An axis's soft mode is the lowest transverse vibration that gives at least a tenth of the ions' permittivity along it, or else the one that gives most. Where several give about a tenth, a slight change in the forces can change which that is. A negative frequency is an imaginary one. A polar distortion is one that allows a polarisation which the ions on their ideal sites wouldn't, and may be only a dopant's off-centring. Shifts are from the nearest ideal sites, less the anions' mean shift. Their polarisation has no part from the electrons, and includes that of the atoms that move around a dopant or vacancy, which isn't ferroelectricity. Space groups hold within 0.012 Å, and coordinations are Hoppe's effective ones. A cell's framework is the bonds of the cations on Ti's sites, up to 1.3 times each one's mean length. The cell counts as its phase while it keeps most of the ideal framework's bonds, gains few others, and keeps roughly its shape, so it may be tilted, distorted, or rebuilt around a dopant.", "known_errors": ["Against measurements, where the first method is judged by marks that were set beforehand. In these checks alone, a cell with any polar distortion counts as having a 1/ε of 0, since none of the measured crystals is ferroelectric.", "1/ε of rutile, anatase, SnO₂ and GeO₂ at room temperature, in r²SCAN+rVV10, PBEsol and the LDA: 7 values are off by a mean 27%, 31% and 21%, or with signs −23%, −31% and −19% (mark 20%). That misses.", "1/ε of rutile, titanates and BaZrO₃ under 50 K, in r²SCAN+rVV10, PBEsol and the LDA: 6 values are off by a mean 32%, 49% and 31%, or with signs −27%, −49% and −2.7% (mark 20%). That misses.", "1/ε between undoped oxides or their axes, in r²SCAN+rVV10, PBEsol and the LDA: 20 changes are off by 23%, 24% and 26% of their mean size (mark 50%); the sign is right in 20, 20 and 20 of 20 (mark 80%). That passes. Scored again afterwards, with each polar cell's own permittivity: 20 changes are off by 24%, 26% and 26% of their mean size; the sign is right in 20, 19 and 20 of 20.", "SrTiO₃'s permittivity between ±1 MV/cm at room temperature, from a fit that is probably extrapolated, and which of two directions in rutile a field lowers more, in r²SCAN+rVV10, PBEsol and the LDA: 1 value is off by 39%, 54% and 17%, or with signs 39%, 54% and 17% (mark 30%); the sign is right in 1, 1 and 1 of 1 (mark 100%). That misses.", "Undoped oxides' soft modes at room temperature, in r²SCAN+rVV10, PBEsol and the LDA: 11 values are off by a mean 17%, 27% and 15%, or with signs −14%, −27% and −9% (mark 15%). That misses.", "Undoped oxides' lattice constants at room temperature, in r²SCAN+rVV10, PBEsol and the LDA: 12 values are off by a mean 0.2%, 0.3% and 1.2%, or with signs −0.2%, −0.3% and −1.2% (mark 0.5%). That passes.", "Undoped oxides' optical permittivity, which for the first method is PBEsol's on its structure, in r²SCAN+rVV10, PBEsol and the LDA: 7 values are off by a mean 15%, 16% and 15%, or with signs 15%, 16% and 15% (mark 10%). That misses.", "Undoped oxides' gaps, mostly optical ones, in HSE06, the dielectric-dependent hybrid, r²SCAN+rVV10, PBEsol and the LDA: 18 values are off by a mean 8%, 6%, 29%, 42% and 40%, or with signs −2.6%, 3.0%, −29%, −42% and −40% (mark 10%); 11 changes are off by 38%, 20%, 38%, 48% and 43% of their mean size (mark 50%); the sign is right in 10, 11, 10, 9 and 10 of 11 (mark 80%). That passes.", "No superlattice has a check against measurements.", "Undoped rutile TiO₂ is much too soft here. Its permittivity in r²SCAN+rVV10 is about 270 along a and 440 along c, against a measured 90 and 167 at room temperature, and 115 and 251 at 4 K (Samara and Peercy). So it probably turns polar too readily with strain or dopants. In PBEsol even the stress-free crystal distorts, by its vibration at (½, ½, ¼), which the real one doesn't.", "A ferroelectric cell's permittivity is that of one frozen domain. So a dopant or strain that makes it more polar can lower it here, and yet raise it at room temperature, by bringing the Curie point nearer. No such permittivity has a check against measurements.", "A finer k-mesh moved a soft mode's force constant by up to 0.1 eV/Å² in rutile, anatase and SrTiO₃, which is about 3% of a permittivity of 100, and 30% of one of 1,000. Equivalent axes can differ by as much. Four cases were repeated whole on finer meshes, which moved their gaps by under 1%.", "In the first 63 repeats in Quantum ESPRESSO, with other potentials, PBEsol's 1/ε differed by a median 3%. Soft crystals differed more: KTaO₃'s permittivity was about 330 here and 2,500 there, and BaO's 109 and 75.", "The learned potential slightly favours polar forms. Of the first 135 cells that were searched again from another seed, two ended lower, by 1 and 4 meV per formula unit. "], "static_permittivity_normal_to_the_layers": {"PBEsol": 36.1}, "static_permittivity_along_a_b_c": {"PBEsol": [29.2, 27.5, 366]}, "mean_static_permittivity": {"PBEsol": 141}, "principal_static_permittivities": {"PBEsol": [20.4, 36.2, 366]}, "optical_permittivity_along_a_b_c": {"PBEsol": [5.6, 5.52, 6.91]}, "normal to the layers": {"static_permittivity's_numerical_range": {"PBEsol": [35.5, 36.8]}, "permittivity_between_fields_of_±1_MV_per_cm": {"PBEsol": 36.2}, "polarisation_gained_in_each_field_uC_per_cm2": {"PBEsol": [3.12, 3.12]}, "energy_stored_in_each_field_J_per_cm3": {"PBEsol": [1.56, 1.56]}}, "soft_mode_along_a_b_c_per_cm": {"PBEsol": [198, 198, 42]}, "its_share_of_the_ions'_permittivity": {"PBEsol": [0.43, 0.49, 0.8]}, "the_cell's_lowest_and_highest_optical_vibration_per_cm": {"PBEsol": [41, 796]}, "gap_eV": {"PBEsol": 2.05, "HSE06": 3.73, "dielectric-dependent hybrid": 3.64}, "dielectric-dependent_hybrid's_share_of_exact_exchange": 0.164, "space_group": {"r²SCAN+rVV10": "P2/m", "PBEsol": "P2/m", "LDA": "P2/m"}, "a_b_c_A": {"PBEsol": [4.677, 4.687, 3.034]}, "angles_deg": {"PBEsol": [90.0, 90.0, 91.2]}, "volume_per_formula_unit_A3": {"PBEsol": 33.25}, "mean_polar_shift_of_Ti_along_a_b_c_A": {"PBEsol": [0.0, 0.0, 0.0]}, "changes": {"from": "rutile TiO₂, stress-free", "1000 over the mean static permittivity": {"PBEsol": 5.0, "methods_agree_on_the_sign": "yes"}, "the gap, in eV": {"PBEsol": 0.18, "HSE06": 0.33, "dielectric-dependent hybrid": 0.64, "methods_agree_on_the_sign": "yes"}}, "run_times": ["a search with the learned potential PET-MAD, 3 runs (24 to 36 atoms): 56 to 245 s each on 16 vCPUs (AMD EPYC).", "PBEsol relaxation in VASP, 4 runs (36 atoms): 414 to 1,151 s each on 32 vCPUs (AMD EPYC).", "PBEsol forces on displaced atoms in VASP, 3 runs (36 atoms): 1,201 to 2,149 s each on 32 vCPUs (AMD EPYC, Intel Xeon).", "r²SCAN+rVV10 relaxation in VASP, 2 runs (36 atoms): 998 to 1,572 s each on 32 vCPUs (AMD EPYC).", "PBEsol permittivity and Born charges by perturbation theory in VASP, 2 runs (36 atoms): 1,799 to 2,080 s each on 32 vCPUs (AMD EPYC).", "r²SCAN+rVV10 forces on displaced atoms in VASP, 4 runs (36 atoms): 865 to 1,148 s each on 32 vCPUs (AMD EPYC, Intel Xeon).", "r²SCAN+rVV10 relaxation under constant forces in VASP (36 atoms): 1,080 s on 32 vCPUs (Intel Xeon).", "r²SCAN+rVV10 levels on a fine mesh in VASP (36 atoms): 403 s on 32 vCPUs (AMD EPYC).", "PBEsol relaxation under constant forces in VASP (36 atoms): 352 s on 32 vCPUs (AMD EPYC).", "PBEsol levels on a fine mesh in VASP, 2 runs (36 atoms): 140 to 298 s each on 32 vCPUs (AMD EPYC, Intel Xeon).", "LDA relaxation in VASP (36 atoms): 523 s on 32 vCPUs (AMD EPYC).", "LDA forces on displaced atoms in VASP (36 atoms): 915 s on 32 vCPUs (Intel Xeon).", "LDA permittivity and Born charges by perturbation theory in VASP (36 atoms): 2,646 s on 32 vCPUs (Intel Xeon).", "LDA relaxation under constant forces in VASP (36 atoms): 438 s on 32 vCPUs (AMD EPYC).", "LDA levels on a fine mesh in VASP (36 atoms): 210 s on 32 vCPUs (AMD EPYC).", "HSE06 single point in VASP, 3 runs (24 to 36 atoms): 648 to 667 s each on 32 vCPUs (AMD EPYC, Intel Xeon).", "dielectric-dependent hybrid single point in VASP (36 atoms): 818 s on 32 vCPUs (AMD EPYC).", "PBEsol relaxation in VASP, 6 runs (24 atoms): 154 to 585 s each on 16 vCPUs (AMD EPYC, Intel Xeon).", "PBEsol forces on displaced atoms in VASP, 9 runs (24 atoms): 512 to 931 s each on 16 vCPUs (AMD EPYC, Intel Xeon).", "r²SCAN+rVV10 relaxation in VASP, 3 runs (24 atoms): 811 to 1,492 s each on 16 vCPUs (AMD EPYC).", "PBEsol permittivity and Born charges by perturbation theory in VASP, 2 runs (24 atoms): 1,226 to 1,533 s each on 16 vCPUs (AMD EPYC).", "r²SCAN+rVV10 forces on displaced atoms in VASP, 4 runs (24 atoms): 730 to 854 s each on 16 vCPUs (Intel Xeon).", "LDA relaxation in VASP, 2 runs (24 atoms): 320 to 877 s each on 16 vCPUs (AMD EPYC).", "LDA forces on displaced atoms in VASP, 2 runs (24 atoms): 286 to 532 s each on 16 vCPUs (AMD EPYC, Intel Xeon).", "PBEsol levels on a fine mesh in VASP, 2 runs (24 atoms): 229 to 295 s each on 16 vCPUs (AMD EPYC, Intel Xeon)."]}